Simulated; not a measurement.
{"formula": "K3AlBr6", "space_group": "Cmc2_1", "property": "Bader charges", "method": {"name": "r²SCAN+rVV10, with Bader's analysis of the density", "program": "our DFT code", "known_error": "In our tests on over 100 crystals, our DFT code's and VASP's mean charges of an element differed by 0.01 e in the median, and by about 0.3 e at most, in perchlorates, where our DFT code's match a calculation with all the electrons."}, "notes": ["A Bader charge is not an oxidation state: in a salt it's usually smaller, and in an alloy it also counts how the atoms share the space.", "Our own script averages the atoms' charges, and gives any maximum of the density on a bond between two like atoms of a non-metal or metalloid to those atoms.", "The remaining notes are on the crystal's structure and ground state.", "The gap of a halide in r²SCAN+rVV10 is typically 25 to 35% too narrow, by our tests."], "caution": "The crystal's structure or ground state is in some doubt; see the notes after the results.", "structure": {"cell": {"a": 12.873, "b": 15.21, "c": 7.31}, "sites": [["K", "4a", 0, 0.0595, 0], ["K", "8b", 0.1932, 0.4043, 0.1526], ["Al", "4a", 0, 0.3032, 0.723], ["Br", "4a", 0, 0.2986, 0.4084], ["Br", "4a", 0, 0.4479, 0.8308], ["Br", "8b", 0.1429, 0.2344, 0.8508], ["Br", "8b", 0.1739, 0.0612, 0.3035]], "relaxed_in": "r²SCAN+rVV10", "starting_structure": "a calculated one from the Alexandria database"}, "values": {"mean_charges_e": {"K": 0.85, "Al": 2.36, "Br": -0.82}, "mean_basin_volumes_Å3": {"K": 22.2, "Al": 5.4, "Br": 45.5}}, "ground_state": {"method": "r²SCAN+rVV10", "program": "our DFT code", "energy_above_hull_meV_per_atom": 76, "magnetic_order": "none"}, "notes_on_the_results": {"notes": ["The basins leave out 4% of the cell, where the density is under 0.001 electrons per bohr³.", "The remaining notes are on the crystal's structure and ground state.", "The crystal's relaxation moved far from the starting structure."]}, "run_times": {"this_property": ["Our DFT code, r²SCAN+rVV10 single point with Bader charges (20 atoms, 54 k-points): 31 s on 16 vCPUs (Intel Xeon)."]}}